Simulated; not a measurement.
{"formula": "ZrH2Cl3", "space_group": "P6_3/mmc", "property": "plasma frequency and Fermi velocity", "method": {"name": "r²SCAN+rVV10", "program": "The DFT code and BoltzTraP2 26.3.1", "known_error": "In our tests on 28 metals, its plasma frequencies missed the measured ones by 13% in the median and were mostly too high, most of all in the magnets Fe and FeSn, at 1.7 and 2.6 times the measured."}, "notes": ["These are the figures of the magnetic order that is given, and can change much with that order.", "The remaining notes are on the crystal's structure and ground state.", "Without a U, r²SCAN+rVV10 can turn an insulating oxide or halide with moments into a metal.", "r²SCAN+rVV10 can give a metal moments that are too large, or that the real one lacks, and can choose the wrong order."], "caution": "Some of these results are doubtful; see the notes after them.", "structure": {"cell": {"a": 7.159, "c": 6.007}, "sites": [["Zr", "2a", 0, 0, 0], ["H", "4f", "1/3", "2/3", 0.188], ["Cl", "6h", 0.8344, 0.6688, 0.25]], "relaxed_in": "r²SCAN+rVV10", "starting_structure": "a calculated one from the Alexandria database"}, "values": {"plasma_frequency_eV": null, "rms_fermi_velocity_1e5_m_per_s": null, "resistivity_times_mean_free_path_1e-16_ohm_m2": null, "spin_polarisation_of_current_percent": null}, "ground_state": {"method": "r²SCAN+rVV10", "program": "dft", "energy_above_hull_meV_per_atom": 39, "magnetic_order": "ferromagnetic", "kind_of_order_is_decided_in_this_method": false}, "notes_on_the_results": {"notes": ["The sums over the Fermi surface are at 300 K, without spin–orbit coupling. The plasma frequency is Drude's, unscreened. All electrons are taken to have one mean free path λ, which isn't calculated. Correlations that make electrons heavier are left out. The figures below failed a check, so they are only a guide, and aren't given as values.", "The plasma frequency is 0.19 eV in the ab plane and 4.46 along c, with a root mean square of 2.58. The root-mean-square velocity is 10.6 × 10⁵ m/s.", "The resistivity times λ is 5200 × 10⁻¹⁶ Ω m² in the ab plane and 29.0 along c, with a harmonic mean of 86.1. A product of over 999 isn't given as a value, since it is only rough, and the k-mesh's noise can make it far too low.", "The mean plasma frequency is 1.87 eV for the majority spin and 1.78 eV for the minority spin, which add in squares. In these sums the two spins have 0.03 and 0.02 states per eV and atom, with root-mean-square velocities of 10.7 and 10.5 × 10⁵ m/s. With one relaxation time, the current's spin polarisation is 5%, in favour of the majority spin.", "These figures aren't settled: between the two densest k-meshes that were used, the lowest, the middle and the highest plasma frequency differ by 0.00, 0.00 and 0.51 eV, and their root mean square by 11%.", "A plasma frequency under 0.2 eV may be mostly the k-mesh's noise.", "These figures fail our check of the slopes at some points, where the interpolated ones are about 9% too steep."]}, "run_times": {"this_property": ["r²SCAN+rVV10 single point with band energies, 41 runs (12 atoms, 392 k-points, spin-polarised): from 17 s (bands at 40 k-points) to 83 s (bands at 942 k-points) on 16 vCPUs, summing to 25 min.", "BoltzTraP2, band interpolation and Boltzmann transport, 6 runs (12 atoms, 12 bands): from 4 s (72 irreducible k-points) to 67 s (2,794 irreducible k-points) on 4 vCPUs (AMD EPYC), summing to 1.7 min.", "BoltzTraP2, band interpolation and Boltzmann transport, 2 runs (12 atoms, 12 bands): 6.2 min (7,533 irreducible k-points) and 30 min (15,880 irreducible k-points) on 32 vCPUs.", "Together these used 26 vCPU-hours."]}}